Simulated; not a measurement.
{"formula": "Ce3PtIn11", "space_group": "P4/mmm", "property": "a calculation that gave no result", "of": {"calculation": "the vibrations' shifts with pressure"}, "method": {"name": "the vibrations' shifts with pressure, for the crystal as relaxed in r²SCAN", "program": "dft"}, "notes": ["The remaining notes are on the crystal's structure and ground state.", "r²SCAN leaves the 4f electron of trivalent Ce at the Fermi level, which can make an insulator a metal. A partly filled 4f shell has several states in r²SCAN, and a calculation can end in one that is up to 0.1 eV per atom above the lowest.", "r²SCAN can give a metal moments that are too large, or that the real one lacks, and can choose the wrong order."], "caution": "Some of these results are doubtful; see the notes after them.", "structure": {"cell": {"a": 4.719, "c": 16.9}, "sites": [["Ce", "1a", 0, 0, 0], ["Ce", "2g", 0, 0, 0.2776], ["Pt", "1b", 0, 0, 0.5], ["In", "1c", 0.5, 0.5, 0], ["In", "2h", 0.5, 0.5, 0.2784], ["In", "4i", 0, 0.5, 0.1381], ["In", "4i", 0, 0.5, 0.411]], "relaxed_in": "r²SCAN", "starting_structure": "a calculated one from the Open Quantum Materials Database"}, "ground_state": {"method": "r²SCAN", "program": "dft", "energy_above_hull_meV_per_atom": 0, "magnetic_order": "antiferromagnetic"}, "notes_on_the_results": {"notes": ["No shifts with pressure are given, since the cell's shape doesn't follow smoothly.", "The remaining notes are on the crystal's structure and ground state.", "A further run with spin–orbit coupling ended with markedly other moments than the ground state's, which may or may not be the coupling's doing."]}, "run_times": {"this_calculation": ["r²SCAN relaxation in a fixed cell, 5 runs (30 atoms, 128 k-points, spin-polarised): from 4.1 min (3 steps) to 15 min (4 steps) on 16 vCPUs, summing to 47 min.", "r²SCAN relaxation in a fixed cell, 3 runs (30 atoms, 128 k-points, spin-polarised): from 14 min (4 steps) to 23 min (3 steps) on 32 vCPUs, summing to 52 min.", "r²SCAN relaxation in a fixed cell, with its SCF unconverged, 2 runs (30 atoms, 128 k-points, spin-polarised): 7.5 to 7.6 min each on 16 vCPUs (Intel Xeon).", "Together these used 44 vCPU-hours."]}}